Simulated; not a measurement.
{"formula": "SiC3H9Cl", "space_group": "P2_1/m", "property": "electric field gradients and quadrupole couplings", "method": {"name": "r²SCAN+rVV10", "program": "dft", "known_error": "In our tests on 74 crystals, 83 quadrupole couplings of various elements lay typically 10% from the measured ones, and within 25% four times in five, though small ones can be far off."}, "notes": ["The gradients are for atoms at rest. Vzz is the tensor's principal value of largest size. A coupling is the size of eQVzz/h, for the isotope's tabulated quadrupole moment Q (Stone, IAEA, INDC(NDS)-0833, 2021). A site's number counts its element's sites in the structure's order.", "Our tests had no ²H. Where water or a CH₃, NH₃ or NH₄ group turns, a measured coupling is an average, and can be far smaller.", "The remaining notes are on the crystal's structure and ground state.", "In a crystal of molecules, the gap in r²SCAN+rVV10 was typically 35 to 45% narrower than by G₀W₀ in our tests."], "structure": {"cell": {"a": 6.113, "b": 7.554, "c": 6.532, "beta": 91.5}, "sites": [["Si", "2e", 0.1778, 0.25, 0.3184], ["C", "2e", 0.2688, 0.25, 0.5915], ["C", "4f", 0.2597, 0.0457, 0.1827], ["H", "2e", 0.4475, 0.25, 0.6032], ["H", "4f", 0.1971, 0.0441, 0.0247], ["H", "4f", 0.2099, 0.1323, 0.6697], ["H", "4f", 0.2005, 0.5726, 0.26], ["H", "4f", 0.4382, 0.0379, 0.1796], ["Cl", "2e", 0.8322, 0.25, 0.3176]], "relaxed_in": "r²SCAN+rVV10", "starting_structure": "a measured one from the Crystallography Open Database"}, "values": {"sites": {"Si": {"Vzz_1e21_V_per_m2": 9.17, "asymmetry": 0.01}, "C1": {"Vzz_1e21_V_per_m2": -0.84, "asymmetry": 0.15}, "C2": {"Vzz_1e21_V_per_m2": -0.86, "asymmetry": 0.05}, "H1": {"Vzz_1e21_V_per_m2": 2.84, "asymmetry": 0.02, "isotope": "2H", "quadrupole_coupling_size_MHz": 0.196, "highest_NQR_line_MHz": 0.148}, "H2": {"Vzz_1e21_V_per_m2": 2.88, "asymmetry": 0.03, "isotope": "2H", "quadrupole_coupling_size_MHz": 0.199, "highest_NQR_line_MHz": 0.15}, "H3": {"Vzz_1e21_V_per_m2": 2.85, "asymmetry": 0.02, "isotope": "2H", "quadrupole_coupling_size_MHz": 0.197, "highest_NQR_line_MHz": 0.149}, "H4": {"Vzz_1e21_V_per_m2": 2.85, "asymmetry": 0.03, "isotope": "2H", "quadrupole_coupling_size_MHz": 0.197, "highest_NQR_line_MHz": 0.149}, "H5": {"Vzz_1e21_V_per_m2": 2.83, "asymmetry": 0.02, "isotope": "2H", "quadrupole_coupling_size_MHz": 0.196, "highest_NQR_line_MHz": 0.148}, "Cl": {"Vzz_1e21_V_per_m2": 16.7, "asymmetry": 0.01, "Vzz_axis": "along a (towards a neighbouring Si)", "isotope": "35Cl", "quadrupole_coupling_size_MHz": 33.0, "highest_NQR_line_MHz": 16.5}}}, "ground_state": {"method": "r²SCAN+rVV10", "program": "dft", "energy_above_hull_meV_per_atom": 10, "magnetic_order": "none"}, "notes_on_the_results": {"notes": ["By Löwdin's projections, Cl's p orbital along the axis of Vzz holds 1.61 electrons, and the two across it 1.93 each on average. These counts move charge from anions to cations, so they compare only between sites with like neighbours, and to about 0.03 electron. In our tests such counts followed large changes of a gradient, but not always those of about 10%.", "The remaining notes are on the crystal's structure and ground state.", "Its volume ends 8% smaller than in the measured structure from which it began. The calculation leaves out thermal and zero-point expansion."]}, "run_times": {"this_property": ["r²SCAN+rVV10 single point with electric field gradients (28 atoms, 144 k-points): 8 s on 16 vCPUs (AMD EPYC).", "r²SCAN+rVV10 single point (28 atoms, 144 k-points): 10 s on 16 vCPUs (AMD EPYC).", "Together these used 4.8 vCPU-minutes."]}}